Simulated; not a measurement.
{"formula": "CuSnSbSe3", "space_group": "P2_1/m", "property": "Bader charges", "method": {"name": "r²SCAN+rVV10, with Bader's analysis of the density", "program": "our DFT code", "known_error": "In our tests on over 100 crystals, our DFT code's and VASP's mean charges of an element differed by 0.01 e in the median, and by about 0.3 e at most, in perchlorates, where our DFT code's match a calculation with all the electrons."}, "notes": ["A Bader charge is not an oxidation state: in a salt it's usually smaller, and in an alloy it also counts how the atoms share the space.", "Our own script averages the atoms' charges, and gives any maximum of the density on a bond between two like atoms of a non-metal or metalloid to those atoms.", "The values leave out spin–orbit coupling.", "The remaining notes are on the crystal's structure and ground state.", "r²SCAN+rVV10 puts Cu's and Ag's filled d levels too high, so such a compound's gap is typically 0.6 to 1.1 eV too narrow, and can close."], "values": {"mean_charges_e": {"Cu": 0.33, "Sn": 0.94, "Sb": 1.01, "Se": -0.76}, "mean_basin_volumes_Å3": {"Cu": 13.0, "Sn": 23.6, "Sb": 22.0, "Se": 29.4}}, "structure": {"cell": {"a": 8.389, "b": 4.002, "c": 8.897, "beta": 100.42}, "sites": [["Cu", "2e", 0.0664, 0.25, 0.0781], ["Sn", "2e", 0.1856, 0.25, 0.7679], ["Sb", "2e", 0.6731, 0.25, 0.6396], ["Se", "2e", 0.0996, 0.25, 0.362], ["Se", "2e", 0.5833, 0.25, 0.3305], ["Se", "2e", 0.7689, 0.25, 0.986]], "relaxed_in": "r²SCAN+rVV10", "starting_structure": "a calculated one from the Alexandria database"}, "ground_state": {"method": "r²SCAN+rVV10", "program": "our DFT code", "energy_above_hull_meV_per_atom": 76, "magnetic_order": "none"}, "run_times": {"this_property": ["Our DFT code, r²SCAN+rVV10 single point with Bader charges (12 atoms, 150 k-points): 16 s on 16 vCPUs (AMD EPYC)."]}}